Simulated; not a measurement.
{"material": "amorphous Hf₇₇Nb₂₃ oxide", "family": "amorphous high-κ oxides", "design": {"base": "Hf", "second": "Nb", "second_percent": 23, "third": null, "third_percent": 0, "fourth": null, "fourth_percent": 0, "nitrogen": 0}, "nominal_atomic_percent": {"Hf": 24.72, "Nb": 7.38, "O": 67.9}, "method": "One cell of this glass, which learned potentials quenched from the melt and DFT then relaxed. One cell's values scatter about the glass's. Springs kept the hot anions from pairing. So fast a quench leaves more disorder than a real glass has, and the composition may really crystallise or unmix. VASP then calculated the cells in r²SCAN+rVV10 at one k-point, without spin. A cell counts as relaxed if no force is over 0.15 eV/Å. A learned potential proposes how the ions follow a strain or a field, and directions in which it slides are pinned. That can leave one cell's modulus a fifth too high. The moduli are Voigt's averages, an upper bound. Neighbours are counted within 1.32 times the cation's usual distance to its three nearest anions, and their means are over the cations. The mean bond length averages each kind of bond's median. The formation energy is from the elements' crystals and molecules, whose runs had their own cutoff and k-meshes, with no correction. The electrons' responses are plain r²SCAN's. The spectrum is of independent electrons on a finer mesh, with the empty bands raised by HSE06's shift. Tauc's line is fitted where α is 30,000 to 200,000 per cm, and no gap is given where it ends well below the cells' lowest transitions. The index is at 633 nm, from ε∞ in a finite field, with that spectrum's dispersion.", "check_against_measurements": {"summary": "Against measurements on dense films and bulk glasses of oxides and oxynitrides, this method's mean error, and its root-mean-square error in a change, were: density 1% low and 5% (45 cases); Young's modulus 18% low and 21% (29 cases); index 1% high and 3% (34 cases); dielectric constant κ 3% low and 37% (76 cases); Tauc gap 13% low and 23% (31 cases, and 1 with no value). Over amorphous materials of all sorts, they were 1% high and 2% for 50 bond lengths, and 1% high and 13% for 53 coordination numbers. No formation energy or thermal conductivity was compared.", "properties": {"density": {"bar": "met", "least_change_taken_as_resolved": "12%"}, "Young's modulus": {"bar": "missed, with an error in a change of 21% (23% among films), against a bar of 11% and 64% for predicting no change", "least_change_taken_as_resolved": "26%"}, "refractive index": {"bar": "missed, with an error in a change of 4.1% among films, against a bar of 3.5% and 19% for predicting no change", "least_change_taken_as_resolved": "7%"}, "dielectric constant κ": {"bar": "missed, with an error in a change of 37% (45% among films), against a bar of 15% and 90% for predicting no change", "least_change_taken_as_resolved": "57%"}, "Tauc gap": {"bar": "missed, with an error in a change of 23%, against a bar of 9% and 39% for predicting no change", "least_change_taken_as_resolved": "26%"}, "mean bond length": {"bar": "missed, with an error in a change of 2.7% among films, against a bar of 2% and 22% for predicting no change", "least_change_taken_as_resolved": "4%"}, "mean coordination number": {"bar": "missed, with an error in a change of 13% (15% among films), against a bar of 10% and 69% for predicting no change", "least_change_taken_as_resolved": "17%"}}}, "atoms_in_the_cell": {"Hf": 25, "Nb": 8, "O": 70}, "density_g_per_cm3": 8.099, "youngs_modulus_gpa": 121.424, "mean_coordination": 6.242, "mean_bond_length_angstrom": 2.07, "formation_energy_ev_per_atom": -3.489, "bulk_modulus_gpa": 109.084, "shear_modulus_gpa": 46.187, "failures": [], "structure_from_the_learned_potential": {"cubic_cell_side_angstrom": 10.919, "positions_angstrom": {"Hf": [[7.437, 4.589, 7.376], [2.357, 2.821, 0.558], [4.859, 6.34, 2.986], [3.254, 1.442, 3.366], [10.223, 6.889, 8.892], [8.976, 9.921, 5.484], [5.459, 2.978, 1.742], [10.749, 5.638, 5.879], [9.892, 10.288, 10.269], [7.562, 7.615, 3.804], [1.642, 10.234, 1.348], [1.973, 5.023, 8.797], [7.228, 7.843, 7.771], [10.395, 1.609, 2.605], [5.014, 4.782, 10.223], [9.159, 2.313, 5.797], [1.373, 8.328, 6.238], [1.83, 6.703, 0.818], [4.182, 6.73, 6.903], [5.923, 1.593, 5.359], [10.375, 2.513, 8.914], [10.599, 7.415, 3.086], [7.948, 4.34, 3.99], [4.131, 9.584, 4.491], [7.101, 2.008, 9.362]], "Nb": [[5.625, 10.453, 7.881], [9.772, 4.644, 0.839], [4.486, 10.856, 0.065], [1.962, 10.56, 9.002], [1.024, 0.633, 5.925], [2.897, 3.972, 5.474], [7.622, 10.475, 1.935], [7.55, 7.225, 0.371]], "O": [[6.777, 5.701, 10.662], [7.407, 9.919, 7.586], [5.388, 8.109, 4.029], [9.511, 8.722, 9.066], [2.137, 6.376, 7.078], [6.213, 3.87, 8.788], [8.439, 1.186, 2.098], [1.956, 8.989, 8.064], [7.926, 8.178, 5.79], [10.783, 2.073, 6.913], [2.046, 10.101, 5.255], [2.969, 10.252, 2.961], [3.95, 10.567, 9.015], [9.375, 6.409, 10.782], [0.31, 5.806, 1.717], [4.249, 1.291, 1.445], [6.305, 7.387, 1.836], [0.929, 9.548, 10.396], [10.586, 7.367, 6.938], [4.137, 3.008, 10.543], [8.882, 1.124, 9.811], [4.205, 2.628, 4.979], [1.542, 1.31, 2.182], [10.583, 10.89, 1.293], [5.054, 0.496, 3.859], [5.249, 8.43, 7.653], [1.865, 1.925, 4.819], [4.004, 5.847, 8.844], [4.888, 10.661, 6.126], [8.426, 6.186, 8.153], [8.405, 9.475, 0.585], [8.365, 4.523, 1.953], [9.081, 4.444, 5.973], [7.867, 0.78, 5.524], [2.482, 0.736, 10.754], [3.978, 5.502, 5.03], [6.119, 0.241, 9.785], [3.502, 9.384, 0.454], [10.719, 10.023, 6.516], [6.515, 2.879, 3.393], [6.932, 8.126, 9.79], [7.031, 3.349, 5.727], [8.744, 7.45, 2.15], [9.493, 3.004, 3.9], [0.247, 0.651, 9.185], [5.14, 4.932, 1.488], [3.389, 8.145, 5.737], [3.225, 6.916, 2.163], [0.05, 3.176, 1.367], [2.091, 0.798, 7.463], [9.318, 6.135, 4.242], [8.49, 2.778, 7.881], [10.31, 0.768, 4.595], [6.173, 6.133, 6.946], [9.361, 3.787, 10.186], [3.303, 3.27, 2.439], [6.029, 1.426, 7.514], [6.631, 5.828, 4.027], [0.051, 4.923, 7.964], [0.969, 8.359, 1.814], [7.561, 9.731, 3.64], [1.242, 3.225, 9.695], [2.917, 3.842, 7.268], [6.669, 2.692, 0.247], [0.878, 7.049, 4.673], [5.903, 10.369, 1.334], [1.128, 6.671, 9.782], [2.646, 4.964, 0.042], [9.914, 8.971, 4.056], [1.141, 4.38, 5.051]]}}, "structure_relaxed_by_dft": {"cubic_cell_side_angstrom": 10.905, "positions_angstrom": {"Hf": [[7.414, 4.58, 7.366], [2.363, 2.822, 0.571], [4.833, 6.303, 3.006], [3.263, 1.44, 3.372], [10.198, 6.87, 8.881], [8.953, 9.904, 5.486], [5.468, 2.967, 1.732], [10.729, 5.637, 5.866], [9.888, 10.283, 10.256], [7.547, 7.587, 3.812], [1.639, 10.237, 1.357], [1.972, 5.011, 8.782], [7.209, 7.824, 7.756], [10.396, 1.624, 2.62], [5.003, 4.794, 10.218], [9.147, 2.319, 5.801], [1.36, 8.324, 6.215], [1.831, 6.72, 0.797], [4.166, 6.721, 6.882], [5.923, 1.58, 5.352], [10.372, 2.516, 8.901], [10.587, 7.408, 3.075], [7.933, 4.323, 3.985], [4.129, 9.562, 4.48], [7.097, 2.007, 9.342]], "Nb": [[5.611, 10.434, 7.872], [9.749, 4.654, 0.836], [4.485, 10.839, 0.078], [1.966, 10.54, 8.99], [1.021, 0.635, 5.931], [2.873, 3.944, 5.457], [7.624, 10.456, 1.954], [7.529, 7.254, 0.379]], "O": [[6.753, 5.725, 10.64], [7.401, 9.902, 7.559], [5.381, 8.078, 4.036], [9.505, 8.709, 9.057], [2.123, 6.356, 7.051], [6.203, 3.862, 8.79], [8.44, 1.177, 2.122], [1.957, 8.974, 8.041], [7.929, 8.144, 5.787], [10.782, 2.081, 6.91], [2.048, 10.103, 5.237], [2.967, 10.236, 2.948], [3.95, 10.541, 9.015], [9.349, 6.411, 10.768], [0.31, 5.813, 1.694], [4.23, 1.294, 1.458], [6.286, 7.382, 1.841], [0.938, 9.532, 10.385], [10.57, 7.362, 6.931], [4.151, 2.999, 10.548], [8.883, 1.125, 9.794], [4.21, 2.617, 4.976], [1.543, 1.317, 2.197], [10.572, 10.891, 1.287], [5.06, 0.479, 3.848], [5.23, 8.422, 7.623], [1.871, 1.947, 4.831], [3.986, 5.845, 8.828], [4.875, 10.647, 6.115], [8.409, 6.169, 8.134], [8.398, 9.459, 0.584], [8.334, 4.531, 1.947], [9.059, 4.445, 5.965], [7.861, 0.777, 5.511], [2.482, 0.734, 10.749], [3.966, 5.48, 5.002], [6.114, 0.247, 9.769], [3.503, 9.359, 0.444], [10.711, 10.024, 6.513], [6.509, 2.856, 3.391], [6.901, 8.146, 9.765], [7.036, 3.327, 5.718], [8.727, 7.455, 2.149], [9.488, 3.008, 3.894], [0.259, 0.649, 9.169], [5.147, 4.921, 1.498], [3.37, 8.13, 5.717], [3.22, 6.909, 2.157], [0.041, 3.185, 1.373], [2.112, 0.797, 7.457], [9.304, 6.13, 4.228], [8.487, 2.776, 7.868], [10.306, 0.778, 4.596], [6.149, 6.115, 6.936], [9.348, 3.791, 10.168], [3.307, 3.274, 2.45], [6.026, 1.42, 7.5], [6.617, 5.802, 4.017], [0.046, 4.904, 7.951], [0.966, 8.356, 1.804], [7.557, 9.708, 3.659], [1.247, 3.221, 9.694], [2.914, 3.83, 7.254], [6.689, 2.67, 0.253], [0.877, 7.037, 4.659], [5.903, 10.38, 1.337], [1.119, 6.652, 9.756], [2.657, 4.964, 0.039], [9.919, 8.971, 4.059], [1.117, 4.369, 5.029]]}}, "run_times": ["melt and quench on the learned potential PET-MAD-S 1.6 (with VASP's single points, to correct its pressure), 6 runs (96 to 103 atoms): 5,069 to 9,821 s each on 4 vCPUs (AMD EPYC).", "r²SCAN+rVV10 relaxation in VASP, 6 runs (96 to 103 atoms): 296 to 638 s each on 16 vCPUs (AMD EPYC, Intel Xeon).", "r²SCAN response to a field in VASP, 4 runs (96 to 103 atoms): 1,097 to 3,653 s each on 16 vCPUs (AMD EPYC, Intel Xeon).", "r²SCAN+rVV10 force constants in VASP, 4 runs (96 to 103 atoms): 542 to 704 s each on 16 vCPUs (AMD EPYC, Intel Xeon).", "r²SCAN+rVV10 elastic constants in VASP, 6 runs (96 to 103 atoms): 696 to 3,029 s each on 16 vCPUs (AMD EPYC, Intel Xeon).", "HSE06 levels in VASP, 4 runs (96 to 103 atoms): 191 to 381 s each on 16 vCPUs (AMD EPYC, Intel Xeon).", "r²SCAN optical spectrum in VASP, 4 runs (96 to 103 atoms): 609 to 1,246 s each on 16 vCPUs (AMD EPYC, Intel Xeon)."]}